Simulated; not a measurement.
{"formula": "MgZnO2", "space_group": "Pmc2_1", "property": "a dopant's or impurity's charge states, levels and formation energy", "of": {"defect": "interstitial Cl"}, "series": ["Guests between the atoms in MgZnO2 (Pmc2_1)", "Cl between the atoms in different crystals"], "results": {"r²SCAN": {"method": {"name": "r²SCAN supercell at one k-point, searched from several starting structures in PBEsol, with more supplied afterwards, corrected for its size, and set against HSE06's band edges, with the energies of the states that are stable or nearly so from a larger supercell of 160 atoms", "program": "VASP 6.6.1 for the supercells and the alignment of the band edges, and our DFT code for the host's permittivities, gap in HSE06 and competing phases, with our own scripts for the search, the relaxations and the size correction", "known_error": "As it's run here, against 10 measured levels of interstitials (all in Si or Ge), this method was 0.08 eV off on average, or 7% of the gap (18% at worst), where guessing mid-gap is 27% off. Any that it didn't find in the gap (2) count as at its edge. That passed our mark. The tests of the method as it's run here weren't blind: the calculation, and our rules for which values count, were refined after results on those cases had been seen, though nothing was fitted to them. Formation energies were checked only for 8 interstitial 3d metals in Si, and were 0.43 eV (16%) from measured ones on average, and mostly too low.", "formation_energies": "They are VASP's, all lowered by 0.14 eV, which is our DFT code's difference from it on single points at a charge of +1, each with its own elements. That is because VASP's PAW files here are lighter."}, "values": {"host_band_gap_in_HSE06_eV": 3.87, "stable_charges": [1, -1], "further_charges_may_be_stable": true, "transition_levels": [{"charges": "+1/-1", "above_valence_band_eV": 2.48, "below_conduction_band_eV": 1.38}], "formation_energy_with_fermi_level_at_valence_band_top_eV": {"+1": 1.58, "0": 4.2, "-1": 6.55}, "formation_energy_with_fermi_level_in_mid_gap_eV": null, "growth_for_these_energies": {"favours_the_defect": "most", "chemical_potentials_from_elements_at_0_K_eV": {"Cl": -1.2}, "in_equilibrium_with": ["Cl₂ gas at 1000 K and 1 bar"]}, "capture_of_a_carrier": {"charge_before": -1, "captures": "hole", "zero_phonon_line_eV": 2.34, "relaxation_energy_eV": 0.68, "mean_phonon_energy_meV": null, "huang_rhys_factor": null, "classical_barrier_to_nonradiative_capture_eV": 1.02, "emission_peak_if_radiative_eV": 1.67, "emission_width_at_300_K_eV": null}}, "bader_charges": {"method": "Bader's partition of r²SCAN's density in our DFT code, on VASP's structures and spins, in units of e. They are usually much smaller than formal charges.", "by_the_cell's_charge": {"+1": {"guest": -0.77, "nearest_neighbours": [{"element": "Mg", "count": 2, "mean_charge": 1.74, "in_the_perfect_crystal": 1.74}, {"element": "Zn", "count": 2, "mean_charge": 1.24, "in_the_perfect_crystal": 1.27}]}, "−1": {"guest": -0.79, "nearest_neighbours": [{"element": "Mg", "count": 2, "mean_charge": 1.73, "in_the_perfect_crystal": 1.74}, {"element": "Zn", "count": 2, "mean_charge": 1.23, "in_the_perfect_crystal": 1.27}, {"element": "O", "count": 1, "mean_charge": -1.56, "in_the_perfect_crystal": -1.5}]}}}, "second_code": {"method": "Our DFT code repeated the stable states in r²SCAN as single points on VASP's structures and spins, with its own PAW files and its own energies of the elements. It then searched each for a lower electronic state, with the spin free and the atoms held. The structures, the band edges, any change in a larger supercell and any hydrogen-like estimate are taken from the first calculation, so those aren't checked.", "levels_above_valence_band": {"(+1/−1)": {"VASP_eV": 2.48, "dft_eV": 2.52, "difference_as_percent_of_the_gap": 0.8}}, "search_by_charge": {"+1": "It found no state more than 0.05 eV lower.", "−1": "It found no state more than 0.05 eV lower."}}}, "HSE06": {"method": {"name": "HSE06 supercell at one k-point, with the atoms relaxed from where r²SCAN left them after a search in PBEsol, and from the structures that were supplied afterwards, and corrected for its size, with r²SCAN's changes of energy in a larger supercell of 160 atoms", "program": "Our DFT code, after the semilocal runs in VASP 6.6.1, with our own scripts for the search, the relaxations and the size correction", "known_error": "As it's run here, against 9 measured levels of interstitials (all in Si or Ge), this method was 0.13 eV off on average, or 12% of the gap (28% at worst), where guessing mid-gap is 26% off. Any that it didn't find in the gap (2) count as at its edge. That missed our pass mark, since it lacked over a fifth of the levels. It gave no value for 1 more. The tests of the method as it's run here weren't blind: the calculation, and our rules for which values count, were refined after results on those cases had been seen, though nothing was fitted to them."}, "values": {"host_band_gap_eV": 3.87, "stable_charges": [1, -1], "further_charges_may_be_stable": true, "transition_levels": [{"charges": "+1/-1", "above_valence_band_eV": 2.62, "below_conduction_band_eV": 1.25}]}}, "DD-RSH-CAM": {"method": {"name": "DD-RSH-CAM supercell at one k-point, with the atoms relaxed from where r²SCAN left them after a search in PBEsol, and from the structures that were supplied afterwards, and corrected for its size, with r²SCAN's changes of energy in a larger supercell of 160 atoms", "program": "Our DFT code, after the semilocal runs in VASP 6.6.1, with our own scripts for the search, the relaxations and the size correction", "known_error": "As it's run here, against 9 measured levels of interstitials (all in Si or Ge), this method was 0.23 eV off on average, or 20% of the gap (54% at worst), and mostly too high, where guessing mid-gap is 26% off. Any that it didn't find in the gap (2) count as at its edge. That missed our pass mark, since it lacked over a fifth of the levels. It gave no value for 1 more. The tests of the method as it's run here weren't blind: the calculation, and our rules for which values count, were refined after results on those cases had been seen, though nothing was fitted to them."}, "values": {"host_band_gap_eV": 5.73, "stable_charges": [1, -1], "further_charges_may_be_stable": true, "transition_levels": [{"charges": "+1/-1", "above_valence_band_eV": 4.07, "below_conduction_band_eV": 1.67}]}}}, "agreement": "The functionals r²SCAN, HSE06 and DD-RSH-CAM agree that this defect can turn positive (a donor level) or negative (an acceptor level), and that it is stable at a charge of +1 and −1. A level counts here however deep it is, and needn't dope the crystal. Further charges may be stable in each. The one level that can be compared is (+1/−1): r²SCAN, HSE06 and DD-RSH-CAM put it 64%, 68% and 71% of the way up their gaps, and differ by 7% of the gap. These results aren't independent: they share the structures that were supplied, the hybrids otherwise start from r²SCAN's structures and spins, or from each other's, and try no other charge, and r²SCAN takes HSE06's band edges.", "explaining_quantities": {"about": "These are for the first supercell, and the charges that came out stable, except those whose energy is only an estimate. Each functional relaxes from the last one's structure, and stops once it's predicted to gain under 8 meV more (16 in r²SCAN, after its first step), so distances may be a few hundredths of an Å off its own minimum, or still the last one's. One k-point can split bonds that should be equal, by as much as 6% for a soft centre in a narrow gap, and so a splitting of that size doesn't show a real distortion. A guest's move off its site may be false too. Orbitals are Kohn–Sham ones at the supercell's one k-point, which misses the band edges, and count from that functional's own valence-band top with no correction for the cell's charge, so they aren't transition levels. The nearest atoms needn't all be bonded.", "host_band_edges_on_r²SCAN's_structure_with_the_mean_potentials_aligned": {"r²SCAN": {"valence_band_top_eV": 0.0, "conduction_band_bottom_eV": 2.66}, "HSE06": {"valence_band_top_eV": -0.92, "conduction_band_bottom_eV": 2.95}}, "host_static_permittivity_in_r²SCAN_principal_values": [6.5, 6.9, 7.7], "r²SCAN": {"moments_and_shares": "within VASP's atomic spheres", "by_charge": {"+1": {"no_atom_moved_in_this_functional": true, "nearest_atoms_Å": {"Zn": [2.37, 2.37], "Mg": [2.38, 2.47]}, "largest_move_of_a_host_atom_Å": 3.04, "the_cell's_moment_μB": 0, "highest_filled_orbital": {"eV": 0.02, "percent_on_the_guest": 0}, "lowest_empty_orbital": {"eV": 3.63, "percent_on_the_guest": 1}}, "-1": {"nearest_atoms_Å": {"Zn": [2.32, 2.55], "Mg": [2.45, 2.48], "O": [2.82]}, "largest_move_of_a_host_atom_Å": 2.36, "the_cell's_moment_μB": 0, "highest_filled_orbital": {"eV": 0.87, "percent_on_the_guest": 2}, "lowest_empty_orbital": {"eV": 3.6, "percent_on_the_guest": 2}}}}, "HSE06": {"moments_and_shares": "Hirshfeld's and Voronoi's, in our DFT code", "by_charge": {"+1": {"nearest_atoms_Å": {"Zn": [2.37, 2.37], "Mg": [2.38, 2.47]}, "largest_move_of_a_host_atom_Å": 3.03, "the_cell's_moment_μB": 0, "highest_filled_orbital": {"eV": 0.13, "percent_on_the_guest": 0}, "lowest_empty_orbital": {"eV": 4.86, "percent_on_the_guest": 1}}, "-1": {"nearest_atoms_Å": {"Zn": [2.33, 2.55], "Mg": [2.45, 2.47], "O": [2.79, 2.9]}, "largest_move_of_a_host_atom_Å": 2.34, "the_cell's_moment_μB": 0, "highest_filled_orbital": {"eV": 1.01, "percent_on_the_guest": 2}, "lowest_empty_orbital": {"eV": 4.83, "percent_on_the_guest": 1}}}}, "DD-RSH-CAM": {"moments_and_shares": "Hirshfeld's and Voronoi's, in our DFT code", "by_charge": {"+1": {"nearest_atoms_Å": {"Mg": [2.38, 2.48], "Zn": [2.38, 2.38]}, "largest_move_of_a_host_atom_Å": 3.03, "the_cell's_moment_μB": 0, "highest_filled_orbital": {"eV": 0.1, "percent_on_the_guest": 0}, "lowest_empty_orbital": {"eV": 6.75, "percent_on_the_guest": 1}}, "-1": {"nearest_atoms_Å": {"Zn": [2.33, 2.54], "Mg": [2.46, 2.48], "O": [2.78, 2.9]}, "largest_move_of_a_host_atom_Å": 2.34, "the_cell's_moment_μB": 0, "highest_filled_orbital": {"eV": 1.13, "percent_on_the_guest": 4}, "lowest_empty_orbital": {"eV": 6.72, "percent_on_the_guest": 1}}}}}, "structure": {"host": {"relaxed_in": "r²SCAN", "relaxed_by": "our DFT code", "cell": {"a": 3.265, "b": 5.614, "c": 5.153}, "sites": [["Mg", "2a", 0, 0.1706, 0], ["Zn", "2b", 0.5, 0.333, 0.5002], ["O", "2a", 0, 0.1638, 0.6163], ["O", "2b", 0.5, 0.3324, 0.1146]], "starting_structure": "an ordered model of a disordered alloy, made by putting other elements into a structure from the Materials Project or the Crystallography Open Database and relaxing it with the learned potential PET-OMat"}, "defect_in_r²SCAN": {"supercell_vectors_Å": [[-6.529, 5.614, 5.153], [-6.529, 5.614, -5.153], [-6.529, -5.614, 5.153]], "the_16_nearest_atoms_from_the_guest_by_charge_Å": {"+1": [["Zn", -1.92, 1.07, -0.89], ["Zn", 1.92, 1.07, -0.89], ["Mg", 0.0, -2.22, -0.86], ["Mg", 0.0, -0.03, 2.47], ["O", -1.67, 0.92, 2.5], ["O", 1.67, 0.92, 2.5], ["O", 0.77, -1.63, -2.63], ["O", -0.77, -1.63, -2.63], ["O", 0.0, -1.96, 2.56], ["O", -1.66, 2.83, -0.16], ["O", 1.66, 2.83, -0.16], ["O", -3.28, -0.06, -0.15], ["O", 3.29, -0.06, -0.15], ["O", -1.65, -2.9, -0.13], ["O", 1.65, -2.9, -0.13], ["Mg", 0.0, 0.11, -3.38]], "-1": [["Zn", 1.68, 1.06, -1.21], ["Mg", -0.21, -0.05, 2.44], ["Mg", -0.32, -2.04, -1.37], ["Zn", -2.01, 0.92, -1.28], ["O", -1.68, -0.79, -2.12], ["O", 1.47, 0.94, 2.32], ["O", 3.1, 0.0, -0.45], ["O", -1.88, 0.93, 2.33], ["O", 1.36, -2.78, -0.51], ["O", -0.19, -2.0, 2.42], ["O", 1.42, 2.81, -0.51], ["O", -1.82, 2.72, -0.52], ["Zn", 1.31, 2.69, 1.49], ["Mg", 3.02, 0.09, 1.53], ["O", -1.79, -2.93, -0.38], ["Zn", 1.38, -2.8, 1.52]]}}}, "notes": {"on all the methods": ["Charges from +1 to −1 were calculated, in a supercell of 64 atoms whose images lie 10.0 Å apart. There, at one mean-value k-point, away from Γ, VASP relaxed 96 defect structures with PBEsol, and then, with r²SCAN, the best at each charge that the defect held. A relaxation stops, often at its first step in the second functional, once it is predicted to gain under 4 meV more in the first or 8 meV in the second (16 after its first step), and that gain is counted. One that runs out of steps may have up to 50 meV left. The size correction (after Kumagai and Oba) uses a static permittivity of 6.5 to 7.7 by axis. Of the structures in PBEsol, 72 began from random places, at charges of +1, 0 and −1. An earlier best structure at each such charge was also relaxed further in PBEsol, towards a tolerance of 0.2 meV. Where PBEsol left other forms near the best there, the lowest few were relaxed in r²SCAN too. That stage, with its finds carried to nearby charges, lowered the first supercell's own state by 0.20 eV at +1, 0.07 eV at 0 and 0.27 eV at −1. After all that, two more structures were supplied, since other runs of ours suggested a lower state or a further stable charge. At +1 and 0 there were two that we had reached by relaxations, at this charge or others, from a starting structure with the guest in a host atom's place and that atom beside it. Each was relaxed in r²SCAN in the first supercell and, if it was sound there, in the larger one, which decides. That lowered r²SCAN's own state by 0.34 eV at +1. At 0 it came to no usable end in r²SCAN. Each form that we had reached so was also tried in PBEsol at any nearby charge where it seemed promising, and only the best were supplied.", "But for what was supplied, only its likeliest places and some random ones were calculated, so a lower one may have been missed.", "A guest that takes a host atom's site, and leaves that atom between the others, can count as this defect too, but the search often misses such forms. The values aren't compared with those of the two as separate defects, which may cost less.", "At a charge of +1 and −1 it has in effect taken one O's site in the first supercell, so the atom without a site is the host's.", "Only the nearest neighbours are listed, so longer bonds may be left out.", "Every value leaves out spin–orbit coupling, which in r²SCAN hardly changes the host's gap.", "The host was relaxed with its symmetry kept. On a coarser k-mesh that both codes took, VASP's gap with the supercell's PAW files differs from our DFT code's in HSE06 by −0.040 eV (−1.0%), and in DD-RSH-CAM by −0.059 eV (−1.0%). The conduction-band bottom is set by our DFT code's gap, so depths below it from VASP's cells would change by as much against VASP's own.", "DD-RSH-CAM's share of exact exchange comes from the electronic permittivity in r²SCAN, and wasn't made self-consistent. Fitted to the screening in the random-phase approximation on r²SCAN's bands, its inverse range is 1.39 Å⁻¹.", "The search can still miss a lower structure. In 91 settled defects of a random sample, twelve further random starting structures at each charge that they held lowered the least energy at some Fermi level by over 0.1 eV in 11, in r²SCAN's first supercell. The median of those falls was 0.4 eV (17% of the gap), and the largest 1.9 eV. Counting unstable charges too, 27 of 424 states fell by over 0.1 eV. This record's search had one more round than was tested there, and how often that still misses a structure wasn't measured.", "At a charge of +1, 0 and −1, the search's last stage replaced its earlier state, for a gain of under 0.5 eV. That earlier state could still be the lower in a larger supercell or a hybrid.", "To scale any error here, 0.1 eV is 2.6% of this crystal's gap in HSE06. The tests and other runs of ours that the methods' notes cite mostly used earlier builds of the programs."], "on r²SCAN": ["Aligned by the mean electrostatic potential, HSE06's valence-band top lies 0.92 eV below r²SCAN's, and its conduction-band bottom 0.29 eV above r²SCAN's, whose gap is 2.66 eV with the supercell's settings. Unless it is said below, a deep level stays put while those edges move, so its depth changes by that edge's shift.", "With r²SCAN, VASP also relaxed the states that are stable or nearly so in a larger supercell, of 160 atoms whose images lie 13.1 Å apart, and corrected them likewise. That changed their energies by −0.09 eV at +1, 0.00 eV at 0 and +0.21 eV at −1. The results include those changes, while the structures are the first cell's. Any other charge takes the change of the nearest one that was repeated. Counting from the valence-band top, the first cell alone gave (+1/−1) at 2.33 eV. A still larger cell might move (+1/−1) by up to as much again, either way.", "The level (+1/−1) takes more than one electron at once (negative U), and there the charge 0 lies 0.14 eV higher.", "At a charge of −1, it has 2 Zn at 2.32 to 2.55 Å, 2 Mg at 2.45 to 2.48 Å and 1 O at 2.82 Å, and one O atom has moved 2.4 Å away from it. At a charge of +1, it has 2 Zn at 2.37 Å and 2 Mg at 2.38 to 2.47 Å, and one O atom has moved 3.0 Å away from it, and two O have formed a bond of 1.55 Å.", "From its element at 0 K, whatever else that would form, it costs 1.20 eV less.", "At a charge of −1 the defect can capture a hole from the valence-band top, which frees 2.34 eV. The atoms then move, by 2.1 amu^½ Å in mass-weighted distance, and give 0.68 eV to phonons, so the emission peaks at 1.67 eV. That relaxation includes its change of +0.01 eV from the first supercell to the larger one in r²SCAN, since that cell changed the two charges' energies unequally. Of the first supercell's 0.67 eV, 0.24 eV is the correction for the cell's size, mostly for the ions' polarisation beyond it. The motion and its forces are only those within the cell. The two states' parabolas cross 1.0 eV up, which is the classical barrier to capture without light. Any error in HSE06's gap passes into these energies. This capture is at the level (0/−1), 2.34 eV above the valence-band top and 1.52 eV below the conduction-band bottom. That isn't among the levels above, since the state at a charge of 0 misses being stable by 0.14 eV where it comes nearest. In that state, with one unpaired electron and 46% of the atoms' spin on one O, it has 2 Zn at 2.35 to 2.46 Å, 2 Mg at 2.46 Å and 1 O at 2.78 Å, and one O atom has moved 2.4 Å away from it. With the atoms held, the captured hole's level lies near its band as the supercell's own run has that, which needn't be at the edge from which these energies count. So it may be mixed with that band's states, which would weaken the forces, and the phonons' energy, the Huang–Rhys factor and any emission's width aren't settled. In our tests of an earlier version of this method in GaN, emission peaks were 0.15 to 0.9 eV too low, or 4 to 26% of its gap.", "The study stops at a charge of +1, though the defect may have more electrons to lose. So a level may be missing, and the formation energy too high where the Fermi level is low.", "These numbers aren't settled, and are only for information. In mid-gap the formation energy came out at 3.51 eV.", "Cl₂ is taken as no richer than at 1000 K and 1 bar, and all else is at 0 K.", "HSE06 often makes so wide a gap too narrow, by a few tenths of an eV or, in the widest, by over 2 eV, so levels may lie further from one edge or both than is given, and one just inside the true gap may be missed. The edges' error also passes into the formation energies of charged states, and of those with a shallow or localised carrier.", "The chemical potentials rest on energies at 0 K in r²SCAN, by our DFT code, of the elements, the host and any competing phases, each relaxed within its symmetry and searched for lower magnetic states in small cells. Those phases were picked from lists of known and predicted crystals by earlier calculations and learned potentials' estimates, so one may have been missed. Unmeasured cells that seem to be only the host with a little of the guest weren't counted.", "Between the charges +1 and −1 this Cl's Bader charge changes by only 0.02 e, so the carriers that make that difference probably lie mostly on the host's atoms."], "on HSE06": ["Our DFT code then relaxed the perfect cell and five of the defect's structures in HSE06, on the same lattice. The perfect cell's atoms moved by up to 0.01 Å, which gained 0.01 eV, and the defect's structures were given the same moves beforehand. The valence-band top and the gap of 3.87 eV are HSE06's by our DFT code for the crystal's own cell, whose atoms were relaxed likewise, but on a k-mesh and with its symmetry kept. That hardly changed the gap.", "At each structure's end our DFT code searched for a lower electronic state, with the net spin free. The atoms were held in that search, so it can miss a state that is lower only once they have moved. For the states that count it found none more than 0.03 eV lower.", "Last, this hybrid relaxed the defect straight from each supplied structure. At +1 that gave the state that counts, whose gain on relaxing is from there. At 0 that came to no usable end.", "With r²SCAN, VASP also relaxed the states that are stable or nearly so in a larger supercell, of 160 atoms whose images lie 13.1 Å apart, and corrected them likewise. That changed their energies by −0.09 eV at +1, 0.00 eV at 0 and +0.21 eV at −1. HSE06 wasn't run in that cell, and its energies at those charges are given the same changes. A still larger cell might move a level by up to as much again, either way. Any other charge takes the change of the nearest one that was repeated.", "As the Fermi level rises through the gap, the defect's charge goes from +1 to −1. (+1/−1) lies 2.62 eV above the valence-band top and 1.25 eV below the conduction-band bottom. It takes more than one electron at once (negative U), and there the charge 0 lies 0.37 eV higher.", "Counting from the valence-band top, the study from r²SCAN's energies, in the same gap, has (+1/−1) at 2.49 eV.", "At a charge of −1, it has 2 Zn at 2.33 to 2.55 Å, 2 Mg at 2.46 Å and 1 O at 2.79 Å, and one O atom has moved 2.3 Å away from it. At a charge of +1, it has 2 Zn at 2.37 Å and 2 Mg at 2.38 to 2.47 Å, and one O atom has moved 3.0 Å away from it, and two O have formed a bond of 1.47 Å.", "The defect's own relaxation in HSE06 gained 0.06 eV at +1, 0.11 eV at 0 and 0.02 eV at −1.", "The following capture's numbers are only for information, and aren't settled, since one of its two states isn't counted as stable. At a charge of −1 the defect can capture a hole from the valence-band top, which frees 2.25 eV. The atoms then move, by 2.9 amu^½ Å in mass-weighted distance, and give 0.97 eV to phonons, so the emission peaks at 1.28 eV. That relaxation includes its change of +0.01 eV from the first supercell to the larger one in r²SCAN, since that cell changed the two charges' energies unequally. Of the first supercell's 0.96 eV, 0.26 eV is the correction for the cell's size, mostly for the ions' polarisation beyond it. The motion and its forces are only those within the cell. By the forces that set off that motion, the phonons' mean energy is 47 meV, and so the Huang–Rhys factor is 21. That makes the band 0.50 eV wide at half its height in the cold, and 0.59 eV at 300 K. The two states' parabolas cross 0.42 eV up, which is the classical barrier to capture without light. Any error in HSE06's gap passes into these energies. This capture is at the level (0/−1), 2.25 eV above the valence-band top and 1.62 eV below the conduction-band bottom. That isn't among the levels above, since the state at a charge of 0 misses being stable by 0.37 eV where it comes nearest. In that state, with one unpaired electron and 58% of the atoms' spin on one O, it has 2 Zn at 2.34 to 2.45 Å, 2 Mg at 2.44 to 2.48 Å and 1 O at 2.74 Å, and one O atom has moved 2.4 Å away from it.", "The study stops at a charge of +1, though the defect may have more electrons to lose. So a level may be missing where the Fermi level is low.", "HSE06 often makes so wide a gap too narrow, by a few tenths of an eV or, in the widest, by over 2 eV, so levels may lie further from one edge or both than is given, and one just inside the true gap may be missed."], "on DD-RSH-CAM": ["Our DFT code then relaxed the perfect cell and five of the defect's structures in DD-RSH-CAM, on the same lattice. The perfect cell's atoms moved by up to 0.01 Å, which gained 0.01 eV, and the defect's structures were given the same moves beforehand. The valence-band top and the gap of 5.73 eV are DD-RSH-CAM's by our DFT code for the crystal's own cell, whose atoms were relaxed likewise, but on a k-mesh and with its symmetry kept. That widened the gap by 0.01 eV. DD-RSH-CAM's share of exact exchange falls from 100% at short range to 30% at long range, which is the inverse of the crystal's electronic permittivity, and is half way between at 0.3 Å.", "At each structure's end our DFT code searched for a lower electronic state, with the net spin free. The atoms were held in that search, so it can miss a state that is lower only once they have moved. For the states that count it found none more than 0.03 eV lower.", "Last, this hybrid relaxed the defect straight from each supplied structure. At +1 that gave the state that counts, whose gain on relaxing is from there. At 0 that came to no usable end.", "With r²SCAN, VASP also relaxed the states that are stable or nearly so in a larger supercell, of 160 atoms whose images lie 13.1 Å apart, and corrected them likewise. That changed their energies by −0.09 eV at +1, 0.00 eV at 0 and +0.21 eV at −1. DD-RSH-CAM wasn't run in that cell, and its energies at those charges are given the same changes. A still larger cell might move a level by up to as much again, either way. Any other charge takes the change of the nearest one that was repeated.", "As the Fermi level rises through the gap, the defect's charge goes from +1 to −1. (+1/−1) lies 4.07 eV above the valence-band top and 1.67 eV below the conduction-band bottom. It takes more than one electron at once (negative U), and there the charge 0 lies 0.31 eV higher.", "Counting from the valence-band top, the study from r²SCAN's energies, in HSE06's gap of 3.9 eV, has (+1/−1) at 2.49 eV. That puts (+1/−1) 1.38 eV below HSE06's conduction-band bottom.", "At a charge of −1, it has 2 Zn at 2.33 to 2.54 Å, 2 Mg at 2.47 Å and 1 O at 2.78 Å, and one O atom has moved 2.3 Å away from it. At a charge of +1, it has 2 Mg at 2.38 to 2.48 Å and 2 Zn at 2.38 Å, and one O atom has moved 3.0 Å away from it, and two O have formed a bond of 1.45 Å.", "The defect's own relaxation in DD-RSH-CAM gained 0.14 eV at +1, 0.29 eV at 0 and 0.05 eV at −1.", "The following capture's numbers are only for information, and aren't settled, since one of its two states isn't counted as stable. At a charge of −1 the defect can capture a hole from the valence-band top, which frees 3.75 eV. The atoms then move, by 3.3 amu^½ Å in mass-weighted distance, and give 1.42 eV to phonons, so the emission peaks at 2.34 eV. That relaxation includes its change of +0.01 eV from the first supercell to the larger one in r²SCAN, since that cell changed the two charges' energies unequally. Of the first supercell's 1.41 eV, 0.29 eV is the correction for the cell's size, mostly for the ions' polarisation beyond it. The motion and its forces are only those within the cell. By the forces that set off that motion, the phonons' mean energy is 52 meV, and so the Huang–Rhys factor is 27. That makes the band 0.64 eV wide at half its height in the cold, and 0.73 eV at 300 K. The two states' parabolas cross 0.96 eV up, which is the classical barrier to capture without light. Any error in DD-RSH-CAM's gap passes into these energies. This capture is at the level (0/−1), 3.75 eV above the valence-band top and 1.98 eV below the conduction-band bottom. That isn't among the levels above, since the state at a charge of 0 misses being stable by 0.31 eV where it comes nearest. In that state, with one unpaired electron and 71% of the atoms' spin on one O, it has 2 Zn at 2.34 to 2.46 Å, 2 Mg at 2.44 to 2.50 Å and 1 O at 2.68 Å, and one O atom has moved 2.3 Å away from it.", "The study stops at a charge of +1, though the defect may have more electrons to lose. So a level may be missing where the Fermi level is low.", "In our tests on oxides of Zn, Cd or main-group metals, DD-RSH-CAM's gap was usually wider than the measured one, in nine of them by 0.7 eV on average. So this gap may be too wide, and levels may lie nearer one edge or both than is given."]}, "run_times": ["HSE06 single point, with a search for lower states, in our DFT code, 2 runs (64 to 65 atoms): 159 to 319 s each on 8 vCPUs (AMD EPYC).", "HSE06 relaxation, with a search for lower states, in our DFT code, 4 runs (64 to 65 atoms): 133 to 596 s each on 8 vCPUs (AMD EPYC).", "HSE06 band edges of the host in our DFT code (8 atoms): 12 s on 16 vCPUs (AMD EPYC).", "HSE06 relaxation of the host's own cell in our DFT code (8 atoms): 16 s on 8 vCPUs (AMD EPYC).", "HSE06 band edges of the host in our DFT code (8 atoms): 24 s on 8 vCPUs (AMD EPYC).", "DD-RSH-CAM single point, with a search for lower states, in our DFT code, 2 runs (64 to 65 atoms): 240 to 5,924 s each on 8 vCPUs (AMD EPYC, Intel Xeon).", "DD-RSH-CAM relaxation, with a search for lower states, in our DFT code, 4 runs (64 to 65 atoms): 191 to 1,318 s each on 8 vCPUs (AMD EPYC, Intel Xeon).", "DD-RSH-CAM band edges of the host in our DFT code (8 atoms): 14 s on 16 vCPUs (AMD EPYC).", "DD-RSH-CAM relaxation of the host's own cell in our DFT code (8 atoms): 81 s on 8 vCPUs (Intel Xeon).", "DD-RSH-CAM band edges of the host in our DFT code (8 atoms): 54 s on 8 vCPUs (Intel Xeon).", "HSE06 relaxation, with a search for lower states, in our DFT code, 2 runs (65 atoms): 16 to 20 s each on one H100.", "DD-RSH-CAM relaxation, with a search for lower states, in our DFT code, 2 runs (65 atoms): 25 to 29 s each on one H100.", "HSE06 single point of a reference in our DFT code (2 atoms): 6 s on 8 vCPUs (AMD EPYC).", "r²SCAN single point, with a search for lower states, in our DFT code, 3 runs (64 to 65 atoms): 29 to 32 s each on 8 vCPUs (AMD EPYC).", "r²SCAN single point of a reference in our DFT code (2 atoms): 4 s on 8 vCPUs (AMD EPYC)."]}